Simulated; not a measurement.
{"formula": "SnMo5O8", "space_group": "P2_1/c", "property": "Mössbauer parameters", "of": {"nucleus": "119Sn"}, "method": {"name": "r²SCAN", "program": "our DFT code", "known_error": "In our tests its isomer shifts missed 27 measured ones by 0.12 mm/s on average, and its splittings were typically a quarter off, and too large for tin(II)."}, "notes": ["The parameters are for atoms at rest. Velocities are for the γ ray of 23.87 keV. They are calculated without the U, on the structure and in the magnetic order that r²SCAN+U gave. The splitting has the sign of eQVzz, for the excited level's tabulated quadrupole moment Q of −132 mb (Stone, IAEA, INDC(NDS)-0833, 2021).", "The hyperfine field rests on the calculated magnetic order, leaves out its orbital and dipolar parts, and isn't given as a value. At Sb in Pd₂MnSb it was 15% too large (Phys. Rev. C 13, OSTI 7362589).", "The isomer shift is against CaSnO₃ or SnO₂, from the density at the nucleus by a straight line that is fitted to the measured shifts of 27 sites. How well it ranks similar crystals hasn't been tested.", "Spin–orbit coupling is left out, which can move the gradients at and beside Sn. In our tests it moved some heavy elements' by next to nothing, and Bi's in Bi₂Se₃ by over half.", "The gradients are those of the magnetic state, whose order, uneven filling of the orbitals or slight distortion can give a site a gradient or an asymmetry that the structure's symmetry forbids.", "The remaining notes are on the crystal's structure and ground state.", "In r²SCAN+U, our DFT code puts Mo₂O₃, of which our lists have no measured sample, 0.2 eV per Mo below a mixture of Mo and MoO₂, with the metal at its fitted energy. VASP, whose U acts on other orbitals, puts it 0.1 eV above. So the energy of a reaction in which trivalent Mo changes its valence is unsure by a few tenths of an eV per Mo, which can bear on the energy above the hull.", "The gap in r²SCAN+U may be too narrow, but a U on Mo or W can also open a gap in a crystal that is really a metal.", "r²SCAN+U can choose the wrong magnetic order, or give one to a crystal that really has none."], "caution": "Some of these results are doubtful; see the notes after them.", "structure": {"cell": {"a": 8.017, "b": 9.545, "c": 10.185, "beta": 109.49}, "sites": [["Sn", "4e", 0.1997, 0.0449, 0.4748], ["Mo", "4e", 0.1213, 0.6266, 0.4791], ["Mo", "4e", 0.0973, 0.1226, 0.8074], ["Mo", "4e", 0.2984, 0.6403, 0.2816], ["Mo", "4e", 0.3056, 0.1212, 0.122], ["Mo", "4e", 0.511, 0.6265, 0.588], ["O", "4e", 0.096, 0.5086, 0.1419], ["O", "4e", 0.1016, 0.7355, 0.818], ["O", "4e", 0.0913, 0.2365, 0.983], ["O", "4e", 0.0937, 0.0011, 0.1444], ["O", "4e", 0.2965, 0.2447, 0.7774], ["O", "4e", 0.3128, 0.754, 0.1175], ["O", "4e", 0.4889, -0.0068, 0.7517], ["O", "4e", 0.4923, 0.2532, 0.5807]], "relaxed_in": "r²SCAN+U (U = 2.7 eV on Mo)", "starting_structure": "a calculated one from the Open Quantum Materials Database"}, "values": {"sites": {"Sn": {"isomer_shift_mm_per_s": 3.69, "quadrupole_splitting_mm_per_s": 1.81, "Vzz_1e21_V_per_m2": -21.6, "asymmetry": 0.22, "Vzz_axis": "at 37° to its shortest bond (to O)", "contact_hyperfine_field_T": null}}}, "ground_state": {"method": "r²SCAN+U", "program": "our DFT code", "energy_above_hull_meV_per_atom": 259, "magnetic_order": "antiferromagnetic", "kind_of_order_is_decided_in_this_method": false}, "notes_on_the_results": {"notes": ["At Sn the calculation gives a contact hyperfine field of size 6.1 T.", "By Löwdin's projections, Sn's valence shell holds 1.79 s and 1.23 p electrons, of which the p orbital along the axis of Vzz holds 0.54 electrons, and the two across it 0.34 each on average. These counts move charge from anions to cations, so they compare only between sites with like neighbours, and to about 0.03 electron. In our tests such counts followed large changes of a gradient, but not always those of about 10%. In a few test crystals an s electron was worth about +3.6 mm/s of shift, and a p electron −0.4.", "By our DFT code in r²SCAN the crystal is a metal, with moments of up to 0.80 μB, so these values are of another state than our DFT code's in r²SCAN+U.", "The remaining notes are on the crystal's structure and ground state.", "Started from a learned potential's guess instead, DFT relaxes the crystal into another form, with space group P2_1/c and 13.43 Å³ per atom, which is 26 meV per atom lower, and which the energy above the hull doesn't count.", "The magnetic order is undecided, since a last start reached a state below the one that is given, and no other orders were tried there.", "Relaxed from the opposed order's symmetrised structure and larger moments, the crystal reaches a state with opposed spins that lies 26 meV per Mo below the state that is given, with a gap of about 0.9 eV. That shifts atoms by up to 0.27 Å, and the gain includes any tilts or other moves that come with it. So it would distort, and the values are the undistorted crystal's.", "The electrons with a U may settle in several states, and this is the lowest that a search found in this cell.", "A U works against bonds between atoms of Mo or W, and favours moments in their place. In this crystal, atoms of Mo or W have moments, and their polyhedra share edges or faces. Not all such neighbours really bond. But if these do, their moments, their couplings and the gap may be false, and a form with shorter bonds may be more stable. An oxide may also seem much more stable than it is: of 36 with such moments, the U lowered the energy above the hull in 28, and by over 100 meV per atom in 11."]}, "run_times": {"this_property": ["Our DFT code, r²SCAN single point, 2 runs (56 atoms, spin-polarised): 3.5 min (16 k-points) and 27 min (120 k-points) on 16 vCPUs (Intel Xeon).", "Our DFT code, r²SCAN single point (56 atoms, 120 k-points, spin-polarised): 8.1 min on 16 vCPUs (Intel Xeon).", "Our DFT code, r²SCAN single point with electric field gradients, 2 runs (56 atoms, spin-polarised): 17 min (72 k-points) and 37 min (150 k-points) on 16 vCPUs (Intel Xeon).", "Together these used 25 vCPU-hours."]}}